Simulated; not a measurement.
{"formula": "CuGa0.875B0.125S2", "space_group": "I-42d", "property": "random alloy", "of": {"alloy": "CuGa1-xBxS2", "x": 0.125}, "method": {"name": "r²SCAN on a special quasirandom cell of 128 atoms, at 0 K and without the entropy of mixing; the gap is HSE06's without spin–orbit coupling, self-consistent on one k-point, plus what a dense mesh adds in the end members, and with degenerate band edges averaged", "program": "The DFT code, and icet 4.0 for the arrangement", "known_error": "In our tests on 14 alloys of tetrahedral semiconductors, the gap (with spin–orbit coupling, where that was calculated) was on average 0.2 eV narrower than the measured one (mostly at low temperature)."}, "notes": ["In our tests two codes' mixing energies differed by up to 1.3 meV per atom, which here would be 0.05 eV in the interaction parameter.", "The cell holds only 4 B atoms, so it is a rough stand-in for a random alloy, above all for the bowing.", "The distances are means over each shared site's 4 nearest atoms."], "caution": "Some of these results are doubtful; see the notes after them.", "structure": {"cell": {"a": 5.274, "c": 10.345}, "sites": [["Cu", "4a", 0, 0, 0], [{"Ga": 0.875, "B": 0.125}, "4b", 0, 0, 0.5], ["S", "8d", 0.2567, 0.25, 0.125]], "relaxed_in": "r²SCAN", "starting_structure": "one between the relaxed CuGaS2 and CuBS2, both begun in the structure of CuGaS2, which is a measured one from the Crystallography Open Database"}, "values": {"band_gap_eV": 2.33, "band_gap_with_spin_orbit_eV": 2.32, "gap_type": "direct", "valence_top_at": "Γ", "conduction_bottom_at": "Γ", "end_members_gaps_in_this_structure_eV": {"CuGaS2": 2.15, "CuBS2": 2.76}, "mixing_energy_meV_per_atom": 13.1, "interaction_parameter_eV_per_shared_site": 0.478, "formation_energy_eV_per_atom": -0.666, "density_g_per_cm3": 4.39, "volume_Å3_per_atom": 17.98, "volume_above_vegards_law_percent": 0.0, "mean_nearest_neighbour_distances_Å": {"Ga–S": 2.29, "B–S": 1.99}}, "ground_state": {"method": "r²SCAN", "program": "dft", "energy_above_hull_meV_per_atom": 13}, "notes_on_the_results": {"notes": ["The gap lies 0.1 eV above the line between the end members', and may be too wide by about as much, since so small a cell lacks the larger clusters that would narrow it. The bowing is in the same doubt.", "The structure is the supercell's average, in CuGaS2's symmetry, and the atoms lie up to 0.36 Å from its sites. A learned potential took the relaxation's first steps, and DFT finished it.", "The formation energy is relative to fcc Cu, α-rhombohedral B, α-Ga and orthorhombic S₈."]}, "run_times": {"this_property": ["r²SCAN single point, 2 runs (8 atoms): 7 s (75 k-points, spin-polarised) and 12 s (245 k-points) on 4 vCPUs.", "r²SCAN relaxation (8 atoms, 75 k-points, 4 steps): 6 s on 4 vCPUs (AMD EPYC 9R45).", "r²SCAN single point with band energies, 2 runs (8 atoms, 75 k-points): 4 s (bands at 3 k-points) and 11 s (bands at 61 k-points) on 4 vCPUs (AMD EPYC).", "The learned potential PET-MAD, first guess at the structure, which DFT may not use (8 atoms): 10 s on 4 vCPUs (AMD EPYC).", "r²SCAN single point, 5 runs (8 atoms): from 4 s to 9 s (both of those: 128 k-points) on 4 vCPUs (AMD EPYC), summing to 28 s.", "r²SCAN relaxation, 3 runs (8 atoms, 75 k-points): from 4 s (2 steps) to 6 s (6 steps) on 4 vCPUs (AMD EPYC), summing to 16 s.", "r²SCAN relaxation (128 atoms, 2×2×2 k-mesh, 4 steps): 68 s on 16 vCPUs (AMD EPYC).", "r²SCAN single point with band energies, 4 runs (8 atoms): from 3 s (75 k-points, bands at 3 k-points) to 4 s (75 k-points, bands at 61 k-points) on 4 vCPUs (AMD EPYC), summing to 13 s.", "r²SCAN single point with band energies (128 atoms, 1 k-point, bands at 1 k-point): 15 s on 16 vCPUs (AMD EPYC).", "The learned potential PET-MAD, relaxations of the shaken end members, with the choice of their supercell (128 atoms): 71 s on 4 vCPUs (AMD EPYC).", "HSE06 single point with band energies, 4 runs (8 atoms, bands at 2 k-points): from 6 s (75 k-points) to 33 s (5×5×5 k-mesh) on 16 vCPUs, summing to 57 s.", "icet and the learned potential PET-MAD, search for a special quasirandom structure, and its relaxation to start DFT from (128 atoms): 82 s on 4 vCPUs (AMD EPYC).", "r²SCAN+SOC single point with band energies, 2 runs (8 atoms, 16 k-points, bands at 2 k-points): 4 to 6 s each on 4 vCPUs (AMD EPYC).", "HSE06 single point with unfolded bands (128 atoms, 1 k-point, bands at 1 k-point): 13 min on 32 vCPUs (AMD EPYC).", "Together these used 7.9 vCPU-hours.", "Its runs, timed or not, include those on its pure end members."]}}